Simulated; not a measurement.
{"formula": "Nb2VO6", "space_group": "P4_2/mnm", "property": "band gap", "method": {"name": "HSE06, without phonons or spin–orbit coupling", "program": "dft", "known_error": "In our tests on seven magnetic oxides of Ti or V, HSE06's gap was 0.9 to 2.2 eV wider than the measured one."}, "notes": ["Whether the gap is direct is judged in the zone of the magnetic cell, which is twice as large as the crystal's primitive cell and folds its bands.", "HSE06 can hold up moments and open a false gap in a compound that is really a metal, as many with one d electron or a mixed valence are.", "The remaining notes are on the crystal's structure and ground state.", "r²SCAN+U can choose the wrong magnetic order, or give one to a crystal that really has none."], "values": {"band_gap_eV": 0.85, "gap_type": "indirect", "least_direct_gap_eV": 0.88, "sizes_of_the_largest_moments_within_atomic_spheres_μB": {"V": 2.08}}, "structure": {"cell": {"a": 4.778, "c": 9.097}, "sites": [["Nb", "4e", 0, 0, 0.3302], ["V", "2a", 0, 0, 0], ["O", "4f", 0.311, 0.311, 0], ["O", "8j", 0.2966, 0.2966, 0.326]], "relaxed_in": "r²SCAN+U (U = 1 eV on V)", "starting_structure": "a guess, made by putting other elements into another crystal's structure, and relaxing or resizing it with learned potentials"}, "ground_state": {"method": "r²SCAN+U", "program": "dft", "energy_above_hull_meV_per_atom": 0, "band_gap_eV": 0.32, "magnetic_order": "antiferromagnetic"}, "run_times": {"this_property": ["HSE06 single point with band energies (36 atoms, 45 k-points, bands at 3 k-points, spin-polarised): 5.1 min on 32 vCPUs (AMD EPYC).", "PBEsol+U single point (36 atoms, 12 k-points, spin-polarised): 24 s on 4 vCPUs (AMD EPYC).", "HSE06 single point (36 atoms, 45 k-points, spin-polarised): 8.2 min on 16 vCPUs (AMD EPYC).", "Together these used 4.9 vCPU-hours."]}}